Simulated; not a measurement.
{"material": "amorphous Al₀.₅B₀.₅O₀.₆N₀.₆ on Si", "family": "amorphous insulators on silicon, germanium and other cubic channels", "design": {"channel": "Si", "host": "B", "guest": "Al", "share": 0.5, "nitrogen": 0.5}, "what": "one cell of amorphous Al₀.₅B₀.₅O₀.₆N₀.₆", "formula": "Al32B32N38O39", "method": "Quenched from the melt with the learned potential PET-MAD, which also gave the vibrations, and relaxed with its cell in r²SCAN (our DFT code). The gap with vibrations is from one snapshot, so its difference from the gap at rest is noisy. A gap is at Γ. It passes over one filled level for every 20 anions, and up to as many empty ones that are spread over fewer than ten atoms. The optical permittivity is from r²SCAN in VASP.", "check_against_measurements": {"summary": "This method failed its check, against internal photoemission from one group on 12 channels and photoemission from seven groups on silicon. Between channels, a change in the insulator's conduction edge over the channel's valence edge was 0.68 eV off (root mean square), where 0.5 was allowed and predicting no change gives 0.70. A change of insulator was 0.69 eV off for electrons, against 0.64, and 0.87 for holes, against 0.92. Without silica, both were about twice as far off as predicting no change. Against internal photoemission, the conduction edges of insulators other than silica lay 0.5 eV too low on silicon, on average, and 0.5 eV too high on germanium. Barriers for holes were 0.7 eV too high on average, and Al₂O₃'s and HfO₂'s on silicon 0.9 to 2.3 eV too high. Nine of the alloy channels weren't compared, SiGe among them. The channel's gap, which the barrier for electrons subtracts, is unchecked, as are the density, the permittivity and the bonds.", "properties": {}}, "caveats": ["By our own rule, a cell is partly crystallised if its cations' strongest Bragg peak is over half a perfect crystal's. Glassy ones have 0.15 to 0.4 of it, and some lie between.", "The hybrid's gaps of these glasses can miss those of real films by about 2 eV either way. Silica's is 9.9 eV against a measured 8.9 (Afanas'ev and Stesmans, 2000)."], "quench_ps": 13.8, "partly_crystallised": false, "density_g_cm3": 2.331, "optical_permittivity_zz": 2.887, "gap_ev": {"r2scan": 3.877, "hse06": 4.8, "dielectric_dependent_pbe0": 6.374, "dielectric_dependent_pbe0_with_vibrations": 6.037}, "cations": {"Al": {"anions_around": 4.344, "median_bond_angstrom": 1.848}, "B": {"anions_around": 2.875, "median_bond_angstrom": 1.434}}, "largest_force_left_ev_angstrom": 0.049, "structure_from_learned_potential": {"lattice_angstrom": [[11.887, 0.0, 0.0], [0.0, 11.887, 0.0], [0.0, 0.0, 11.887]], "sites_fractional": [["B", 0.014, 0.2338, 0.9212], ["O", 0.6785, 0.2702, 0.8952], ["O", 0.1993, 0.1096, 0.7546], ["Al", 0.6497, 0.264, 0.4162], ["O", 0.3842, 0.0739, 0.4283], ["B", 0.3613, 0.5395, 0.6426], ["Al", 0.8515, 0.728, 0.082], ["N", 0.3458, 0.1218, 0.93], ["O", 0.5711, 0.3846, 0.4466], ["Al", 0.2657, 0.0466, 0.04], ["N", 0.0144, 0.181, 0.0331], ["O", 0.5432, 0.1836, 0.0766], ["O", 0.3818, 0.3667, 0.0116], ["Al", 0.6737, 0.2639, 0.0518], ["O", 0.3428, 0.7077, 0.108], ["N", 0.6751, 0.7488, 0.6101], ["Al", 0.3072, 0.7866, 0.6439], ["B", 0.7642, 0.2336, 0.5692], ["Al", 0.5591, 0.8379, 0.5863], ["B", 0.3565, 0.6309, 0.4559], ["N", 0.0737, 0.8952, 0.6816], ["N", 0.4349, 0.465, 0.5922], ["Al", 0.0491, 0.7293, 0.2748], ["Al", 0.3839, 0.9628, 0.5326], ["N", 0.092, 0.064, 0.5298], ["O", 0.355, 0.0603, 0.6425], ["O", 0.8893, 0.6913, 0.5436], ["O", 0.5616, 0.9843, 0.9329], ["Al", 0.2854, 0.2639, 0.9496], ["Al", 0.8131, 0.4404, 0.6895], ["N", 0.0095, 0.2241, 0.4081], ["O", 0.1154, 0.6432, 0.5804], ["Al", 0.6225, 0.9769, 0.7916], ["B", 0.4914, 0.6531, 0.8851], ["Al", 0.7249, 0.4895, 0.0964], ["Al", 0.0558, 0.8708, 0.0841], ["N", 0.2968, 0.5146, 0.7447], ["N", 0.3282, 0.6452, 0.5823], ["N", 0.7798, 0.1375, 0.0658], ["B", 0.0972, 0.1501, 0.4426], ["O", 0.4491, 0.675, 0.4072], ["N", 0.5232, 0.7091, 0.9859], ["Al", 0.7742, 0.8961, 0.6059], ["O", 0.1353, 0.3531, 0.6348], ["O", 0.7275, 0.5056, 0.5947], ["B", 0.171, 0.5336, 0.343], ["Al", 0.8291, 0.0442, 0.18], ["B", 0.7191, 0.9526, 0.3734], ["N", 0.249, 0.5924, 0.4207], ["N", 0.6028, 0.2063, 0.285], ["O", 0.5191, 0.1461, 0.795], ["N", 0.9048, 0.0002, 0.5974], ["O", 0.2154, 0.2073, 0.0812], ["B", 0.9011, 0.2291, 0.7357], ["O", 0.1128, 0.2783, 0.8814], ["B", 0.6389, 0.0659, 0.5443], ["Al", 0.8254, 0.1006, 0.9203], ["N", 0.7985, 0.2764, 0.6824], ["N", 0.9614, 0.4809, 0.6525], ["N", 0.31, 0.2963, 0.7903], ["B", 0.4107, 0.6911, 0.025], ["N", 0.1389, 0.8173, 0.1946], ["B", 0.6745, 0.8864, 0.1668], ["B", 0.9508, 0.9224, 0.6789], ["B", 0.2978, 0.1269, 0.3997], ["B", 0.8878, 0.7586, 0.7872], ["Al", 0.1999, 0.0136, 0.6438], ["B", 0.0092, 0.0463, 0.0165], ["N", 0.6317, 0.9746, 0.6257], ["O", 0.3557, 0.8268, 0.315], ["N", 0.908, 0.2395, 0.8607], ["B", 0.0488, 0.416, 0.6382], ["B", 0.7946, 0.6368, 0.2809], ["B", 0.5399, 0.1566, 0.192], ["Al", 0.1304, 0.2363, 0.7343], ["B", 0.4305, 0.7904, 0.3855], ["O", 0.1854, 0.4217, 0.3374], ["B", 0.5838, 0.0884, 0.3233], ["B", 0.4825, 0.3953, 0.0409], ["N", 0.9812, 0.758, 0.0035], ["O", 0.7562, 0.6631, 0.3895], ["O", 0.7371, 0.8307, 0.0753], ["Al", 0.3573, 0.1412, 0.7697], ["N", 0.5031, 0.0535, 0.2388], ["N", 0.8066, 0.6779, 0.817], ["N", 0.7398, 0.9429, 0.2538], ["O", 0.0191, 0.8158, 0.4082], ["O", 0.96, 0.9902, 0.1232], ["O", 0.214, 0.7582, 0.7624], ["Al", 0.7448, 0.6345, 0.5365], ["N", 0.0111, 0.7217, 0.7912], ["N", 0.8026, 0.4743, 0.8396], ["B", 0.8919, 0.2165, 0.3818], ["N", 0.354, 0.9553, 0.1212], ["Al", 0.1164, 0.2988, 0.3227], ["Al", 0.9831, 0.6326, 0.6416], ["O", 0.6411, 0.8361, 0.8348], ["Al", 0.0929, 0.8987, 0.5073], ["Al", 0.2435, 0.6256, 0.843], ["O", 0.7406, 0.5582, 0.2223], ["O", 0.9454, 0.018, 0.9233], ["Al", 0.6663, 0.7113, 0.7602], ["N", 0.8001, 0.2468, 0.4538], ["O", 0.1255, 0.9933, 0.0159], ["O", 0.8682, 0.1771, 0.267], ["O", 0.3722, 0.631, 0.9168], ["Al", 0.8736, 0.7692, 0.4051], ["B", 0.4684, 0.9592, 0.1665], ["N", 0.8859, 0.7137, 0.2445], ["Al", 0.8913, 0.2451, 0.1287], ["O", 0.0584, 0.2906, 0.1853], ["N", 0.5597, 0.8854, 0.1383], ["N", 0.2019, 0.1781, 0.3784], ["O", 0.4842, 0.866, 0.4587], ["Al", 0.66, 0.2023, 0.7547], ["O", 0.4355, 0.8515, 0.6647], ["N", 0.6491, 0.1842, 0.5804], ["O", 0.7331, 0.0765, 0.8065], ["Al", 0.4956, 0.1111, 0.9482], ["B", 0.0394, 0.695, 0.9198], ["O", 0.5425, 0.6301, 0.7893], ["N", 0.643, 0.0357, 0.4206], ["N", 0.8639, 0.857, 0.7271], ["Al", 0.8081, 0.3487, 0.9153], ["O", 0.7809, 0.8839, 0.4466], ["O", 0.1288, 0.6239, 0.93], ["B", 0.2118, 0.6224, 0.5308], ["N", 0.8078, 0.3601, 0.0715], ["B", 0.0994, 0.7965, 0.746], ["B", 0.9865, 0.0885, 0.5996], ["B", 0.1044, 0.2268, 0.1027], ["B", 0.3096, 0.4034, 0.7656], ["B", 0.5064, 0.4276, 0.5202], ["Al", 0.2896, 0.8255, 0.1831], ["N", 0.246, 0.8893, 0.5465], ["N", 0.5883, 0.4137, 0.0684], ["O", 0.7913, 0.6002, 0.0087], ["O", 0.0845, 0.5901, 0.3002], ["B", 0.8049, 0.5809, 0.8883], ["N", 0.9921, 0.1807, 0.6773], ["Al", 0.5978, 0.8436, 0.9889]]}, "structure_after_r2scan": {"lattice_angstrom": [[11.843, -0.001, -0.131], [-0.001, 12.23, -0.062], [-0.131, -0.062, 11.635]], "sites_fractional": [["B", 0.0183, 0.2327, 0.9251], ["O", 0.6819, 0.2739, 0.8929], ["O", 0.1982, 0.1129, 0.7499], ["Al", 0.648, 0.2636, 0.4179], ["O", 0.3764, 0.0596, 0.4214], ["B", 0.3617, 0.5398, 0.6476], ["Al", 0.8496, 0.7283, 0.0777], ["N", 0.3433, 0.1212, 0.9292], ["O", 0.5708, 0.3792, 0.4541], ["Al", 0.2658, 0.0481, 0.041], ["N", 0.0177, 0.1792, 0.0367], ["O", 0.5455, 0.1846, 0.0721], ["O", 0.3819, 0.3603, 0.0143], ["Al", 0.6756, 0.2656, 0.0506], ["O", 0.3342, 0.7159, 0.0965], ["N", 0.6755, 0.7512, 0.6082], ["Al", 0.3085, 0.7862, 0.6475], ["B", 0.7642, 0.2329, 0.5705], ["Al", 0.5597, 0.8387, 0.5857], ["B", 0.3614, 0.6303, 0.4607], ["N", 0.0732, 0.8938, 0.6857], ["N", 0.4373, 0.4693, 0.5966], ["Al", 0.049, 0.7309, 0.2727], ["Al", 0.3817, 0.9573, 0.5323], ["N", 0.0877, 0.0582, 0.5293], ["O", 0.3549, 0.0553, 0.6425], ["O", 0.8894, 0.6893, 0.5407], ["O", 0.5591, 0.9852, 0.9272], ["Al", 0.2831, 0.2598, 0.9516], ["Al", 0.8128, 0.4427, 0.6851], ["N", 0.0102, 0.2229, 0.4166], ["O", 0.1174, 0.6398, 0.5765], ["Al", 0.6312, 0.9732, 0.7917], ["B", 0.4921, 0.6561, 0.8819], ["Al", 0.7287, 0.486, 0.0963], ["Al", 0.0525, 0.8751, 0.0817], ["N", 0.2904, 0.5094, 0.744], ["N", 0.3309, 0.645, 0.5895], ["N", 0.7813, 0.1418, 0.0652], ["B", 0.0967, 0.1481, 0.4475], ["O", 0.454, 0.6769, 0.416], ["N", 0.5204, 0.7155, 0.9833], ["Al", 0.7752, 0.8968, 0.6067], ["O", 0.1311, 0.3511, 0.6323], ["O", 0.7275, 0.5111, 0.5896], ["B", 0.1694, 0.536, 0.3452], ["Al", 0.8308, 0.0476, 0.1785], ["B", 0.7217, 0.9543, 0.3723], ["N", 0.2554, 0.5905, 0.4205], ["N", 0.5998, 0.2056, 0.2861], ["O", 0.514, 0.1585, 0.7957], ["N", 0.902, 0.0022, 0.6094], ["O", 0.2194, 0.2012, 0.0894], ["B", 0.902, 0.2328, 0.7349], ["O", 0.1183, 0.2748, 0.8864], ["B", 0.6403, 0.0643, 0.5439], ["Al", 0.8271, 0.1086, 0.9181], ["N", 0.7987, 0.2809, 0.6826], ["N", 0.9619, 0.4825, 0.6485], ["N", 0.3054, 0.2956, 0.7855], ["B", 0.4075, 0.6972, 0.0184], ["N", 0.1354, 0.8226, 0.1957], ["B", 0.6765, 0.8874, 0.1659], ["B", 0.9496, 0.9217, 0.6858], ["B", 0.2959, 0.1231, 0.4006], ["B", 0.8878, 0.7554, 0.7854], ["Al", 0.1996, 0.01, 0.6464], ["B", 0.0101, 0.0479, 0.0146], ["N", 0.6321, 0.9735, 0.6247], ["O", 0.3537, 0.8145, 0.3118], ["N", 0.9121, 0.2431, 0.8624], ["B", 0.0473, 0.4161, 0.6346], ["B", 0.7927, 0.6371, 0.279], ["B", 0.5403, 0.1562, 0.1885], ["Al", 0.1324, 0.2378, 0.7323], ["B", 0.4313, 0.7864, 0.3853], ["O", 0.1713, 0.426, 0.3495], ["B", 0.5855, 0.0893, 0.3213], ["B", 0.4837, 0.3906, 0.0422], ["N", 0.9793, 0.7607, 0.0001], ["O", 0.7491, 0.6706, 0.385], ["O", 0.7362, 0.8304, 0.0731], ["Al", 0.3558, 0.1438, 0.7666], ["N", 0.5039, 0.0553, 0.2336], ["N", 0.8082, 0.6745, 0.8143], ["N", 0.7445, 0.9469, 0.2512], ["O", 0.0163, 0.8148, 0.4086], ["O", 0.9591, 0.9923, 0.1199], ["O", 0.2135, 0.7557, 0.764], ["Al", 0.743, 0.6384, 0.534], ["N", 0.0115, 0.7192, 0.7862], ["N", 0.8053, 0.4742, 0.8391], ["B", 0.8927, 0.2148, 0.3858], ["N", 0.3533, 0.9543, 0.1203], ["Al", 0.1163, 0.2998, 0.3353], ["Al", 0.9861, 0.6302, 0.6377], ["O", 0.6446, 0.8365, 0.8358], ["Al", 0.0918, 0.8969, 0.508], ["Al", 0.2394, 0.6219, 0.8415], ["O", 0.7443, 0.552, 0.2258], ["O", 0.9452, 0.0256, 0.9169], ["Al", 0.6672, 0.7137, 0.7601], ["N", 0.7991, 0.2459, 0.4539], ["O", 0.1249, 0.9945, 0.0147], ["O", 0.8712, 0.1742, 0.269], ["O", 0.3725, 0.6316, 0.9105], ["Al", 0.8707, 0.7693, 0.4031], ["B", 0.4688, 0.9591, 0.1654], ["N", 0.8837, 0.7122, 0.2425], ["Al", 0.8941, 0.2442, 0.1313], ["O", 0.063, 0.2874, 0.1922], ["N", 0.5598, 0.885, 0.1398], ["N", 0.2032, 0.1821, 0.3892], ["O", 0.4839, 0.8665, 0.4556], ["Al", 0.6557, 0.2036, 0.7544], ["O", 0.4371, 0.8515, 0.6654], ["N", 0.6503, 0.1799, 0.5814], ["O", 0.7295, 0.0816, 0.8066], ["Al", 0.4948, 0.1104, 0.9437], ["B", 0.0393, 0.6961, 0.919], ["O", 0.5453, 0.6318, 0.7867], ["N", 0.6453, 0.0352, 0.4183], ["N", 0.8633, 0.8544, 0.7307], ["Al", 0.811, 0.3506, 0.9143], ["O", 0.7825, 0.8849, 0.4467], ["O", 0.127, 0.625, 0.9324], ["B", 0.216, 0.6214, 0.5309], ["N", 0.8114, 0.3591, 0.0741], ["B", 0.0991, 0.7948, 0.7458], ["B", 0.9845, 0.0869, 0.6025], ["B", 0.1085, 0.2221, 0.1104], ["B", 0.3048, 0.4005, 0.7627], ["B", 0.5088, 0.4278, 0.5268], ["Al", 0.286, 0.8282, 0.1789], ["N", 0.2446, 0.8861, 0.5483], ["N", 0.5905, 0.411, 0.0685], ["O", 0.7914, 0.5985, 0.0091], ["O", 0.0876, 0.5962, 0.2974], ["B", 0.806, 0.5795, 0.886], ["N", 0.9903, 0.1819, 0.6757], ["Al", 0.5952, 0.8463, 0.9875]]}, "run_times": ["r²SCAN and HSE06 on the channel's crystal in our DFT code (8 atoms): 26 s on 16 vCPUs (Intel Xeon).", "melt, quench and vibrations of the glass with PET-MAD, 6 runs (141 atoms): 1,379 to 2,141 s each on 4 vCPUs (Intel Xeon).", "r²SCAN relaxation of the glass in our DFT code, 6 runs (141 atoms): 123 to 477 s each on 16 vCPUs (AMD EPYC, Intel Xeon).", "levels of the glass in our DFT code, once with HSE06 and twice with dielectric-dependent PBE0, 6 runs (141 atoms): 166 to 374 s each on 16 vCPUs (AMD EPYC, Intel Xeon).", "melt and quench of the insulator on the channel with PET-MAD, 10 runs (259 atoms): 639 to 1,161 s each on 16 vCPUs (AMD EPYC, Intel Xeon).", "r²SCAN relaxation of the stack in our DFT code, 10 runs (259 atoms): 107 to 294 s each on 16 vCPUs (AMD EPYC, Intel Xeon)."]}